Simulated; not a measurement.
{"formula": "Ca4Te3I2", "space_group": "C2/m", "property": "effective masses", "method": {"name": "r²SCAN+rVV10 without spin–orbit coupling or phonons, as the bare bands' conductivity masses, averaged over each edge's carriers at 300 K", "program": "The DFT code and BoltzTraP2 26.3.1", "known_error": "In our tests against HSE06 with spin–orbit coupling, r²SCAN's mean masses were 8% off for the electrons of 12 semiconductors and 13% off for the holes of nine, which were mostly too light."}, "notes": ["A carrier's mass is the harmonic mean over directions.", "The distance to the next band is the least at one k-point, among the states within 0.1 eV of the edge.", "Spin–orbit coupling on its heavy atoms can change the masses markedly.", "Coordinates of k are in the reciprocal axes of the conventional cell.", "The remaining notes are on the crystal's structure and ground state.", "The gap in r²SCAN+rVV10 is typically 20 to 30% too narrow, by our tests.", "With spin–orbit coupling a gap in r²SCAN+rVV10 is usually too narrow, so it needn't be nearer the real one than the gap without."], "structure": {"cell": {"a": 14.874, "b": 4.466, "c": 11.043, "beta": 119.68}, "sites": [["Ca", "4i", 0.2057, 0, 0.2904], ["Ca", "4i", 0.3936, 0, 0.0941], ["Te", "2a", 0, 0, 0], ["Te", "4i", 0.195, 0, 0.7964], ["I", "4i", 0.3944, 0, 0.6043]], "relaxed_in": "r²SCAN+rVV10", "starting_structure": "a calculated one from the Alexandria database"}, "values": {"electron_mass_mₑ": 0.48, "electron_masses_by_direction_mₑ": {"along b": 0.29, "at 16° from a": 0.45, "at 16° from the normal to the ab plane": 1.8}, "electron_density_of_states_mass_mₑ": 0.65, "effective_density_of_conduction_states_at_300_K_per_cm3": 1.3e+19, "conduction_bottom_at": "zone-boundary point k = (1, 0, 0)", "distance_to_the_next_conduction_band_eV": 0.84, "hole_mass_mₑ": 1.1, "hole_masses_by_direction_mₑ": {"at 6° from a": 0.84, "along b": 0.86, "at 6° from the normal to the ab plane": 3.3}, "hole_density_of_states_mass_mₑ": 1.8, "effective_density_of_valence_states_at_300_K_per_cm3": 5.9e+19, "valence_top_at": "Γ", "distance_to_the_next_valence_band_eV": 0.0}, "ground_state": {"method": "r²SCAN+rVV10", "program": "dft", "energy_above_hull_meV_per_atom": 44, "magnetic_order": "none"}, "notes_on_the_results": {"notes": ["Two bands meet at the valence top, to within 5 meV."]}, "run_times": {"this_property": ["r²SCAN+rVV10 single point with band energies, 6 runs (9 atoms, 30 k-points): from 7 s (bands at 55 k-points) to 17 s (bands at 320 k-points) on 16 vCPUs (Intel Xeon), summing to 75 s.", "BoltzTraP2, band interpolation and Boltzmann transport (9 atoms, 4 bands, 618 irreducible k-points): 27 s on 4 vCPUs (Intel Xeon).", "Together these used 22 vCPU-minutes."]}}